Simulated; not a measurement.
{"formula": "SrY2Ag", "space_group": "P4mm", "property": "magnetic moments under pressure", "method": {"name": "r²SCAN, from cells of slightly less and more volume with the shape and atoms relaxed, at 0 K", "program": "dft", "known_error": "In our tests of r²SCAN on three strongly magnetic metals, the net moment's fall with pressure was within 12% of the measured one in two of them, but three times too small in YFe₂, and in 29 crystals whose d ln m/d ln V was 1 or more, another meta-GGA found no magnetic order in half, and typically differed by a factor of two in the rest."}, "notes": ["The remaining notes are on the crystal's structure and ground state.", "r²SCAN can give a metal moments that are too large, or that the real one lacks, and can choose the wrong order."], "values": {"log_moment_slope_with_log_volume": 0.0, "hydrostatic_bulk_modulus_GPa": 35.0}, "structure": {"cell": {"a": 3.744, "c": 9.287}, "sites": [["Sr", "1a", 0, 0, 0], ["Y", "1a", 0, 0, 0.4023], ["Y", "1b", 0.5, 0.5, 0.6579], ["Ag", "1b", 0.5, 0.5, 0.2375]], "relaxed_in": "r²SCAN", "starting_structure": "a calculated one from the Alexandria database"}, "ground_state": {"method": "r²SCAN", "program": "dft", "energy_above_hull_meV_per_atom": 85, "magnetic_order": "ferromagnetic"}, "notes_on_the_results": {"notes": ["With 2% less and more volume (steps of 0.02 in ln V), and the shape and atoms relaxed, in the same magnetic order, the pressure changes by +0.73 and −0.67 GPa, which is a bulk modulus of 35.0 GPa. Each 1% of volume changes a by 0.35% and c by 0.30%.", "The integral of the spin density's size, which is 0.51 μB per atom, changes by −0.02% when squeezed and by −0.01% when stretched, so d ln m/d ln V is 0.00. The net moment changes by −0.003 and +0.002 μB per formula unit."]}, "run_times": {"this_property": ["r²SCAN relaxation in a fixed cell, 5 runs (4 atoms, 1,620 k-points, spin-polarised): from 29 s (2 steps) to 83 s (4 steps) on 16 vCPUs (Intel Xeon), summing to 4.8 min."]}}